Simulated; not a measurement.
{"material": "PdP3", "space_group": "Im-3 (204)", "method": "Plane-wave PAW DFT in our DFT code, on a perfect, fully ordered crystal, which may really be disordered, or stable only at another pressure or temperature. The main method, r²SCAN, relaxed it at 0 K within its space group, and searched its primitive cell for a lower electronic or magnetic state. Its Fermi surface is in r²SCAN, PBEsol, LAK (the meta-GGA of Lebeda, Aschebrock and Kümmel), HSE06 and r²SCAN with spin–orbit coupling, all from that structure and any moments, with no further search. Spin–orbit coupling is left out unless it's named. The interpolated bands were cut into sheets at a row of energies, for a thermal mean at 295 K, and Chambers's formula was summed over the electrons' semiclassical orbits on them, without magnetic breakdown. Except in any section on phonons, the scattering isn't calculated. Every state is assumed to have either the same mean free path λ or the same relaxation time, whose size then cancels from the weak-field Hall coefficient. In r²SCAN, PBEsol, LAK, HSE06 and r²SCAN with spin–orbit coupling the sheets are the program's coarser ones, since the run with the usual ones failed. The Hall tensors for assumed scattering in r²SCAN, PBEsol, LAK, HSE06 and r²SCAN with spin–orbit coupling, at 295 K, and any bands' parts of them, come instead from further runs, in which our own code summed the weak-field limit of Chambers's formula over the sheets' triangles, with no orbits. Those sheets were cut at the usual accuracy, though in PBEsol, LAK, HSE06 and r²SCAN with spin–orbit coupling without the program's optional refinement.", "definitions": "The Hall tensor R is that of E = (R B) × J, and is negative for electrons. Its mean is a third of its trace. The Hall density is 1/|eR|, from that mean, and counts the carriers only for a single round pocket. ρλ is the resistivity times an equal path, and its mean is that of the mean conductivity. The Hall mobility is the size of the mean R over the mean resistivity, so in an anisotropic metal it mixes directions. It's left out where the anisotropy is extreme, or puts it above the mobility for every choice of axes. The ballistic conductance is per area of the named plane. x lies along a, y in the plane of a and b, and z at right angles to both.", "tests": "Our tests, as shares of a Hall tensor's largest component (or of 0.5e-10 m³/C, if that is more), for assumed scattering: in the main method, finer meshes and sheets moved about 4,000 metals' tensors at 0 K by a median 0.3%, about one in 100 by over 10%, and the worst by 56%. Our own sum over the triangles stands in for the orbits where the usual sheets failed, where ρλ differs over tenfold between directions, or where the tensors at 0 and 295 K lie very far apart. In PBEsol, VASP with BoltzTraP2 repeated 131 cells of up to 8 atoms within a median 2.5% for equal paths and 5% for equal times, though a tenth were over about 20% off, and the worst 73%. The finer settings moved the mean transverse magnetoresistance at 100 T nm by a median 0.3% of itself and up to 20%, where it's over 0.001%. HSE06's k-mesh is twice as coarse as the others', and neither it nor the phonons' meshes were tested.", "lab_check": "Our Hall coefficients missed their lab check, which was fixed beforehand for equal paths. In 15 nonmagnetic compounds at room temperature, two of them silicides and none an aluminide, the main method's differed from the measured ones by a median 59%, with one sign wrong, and 5 of 14 elements' signs were wrong too. For equal times the compounds' differed by 57%, with no sign wrong. With the phonons' own scattering they differed by 39%, with no sign wrong, in the 14 that gave a value. Most of the measurements are of films or were read off figures, and three doubtful ones were left out. Other studies of three of our worst misses, which we looked for only afterwards, differ from those used by up to tenfold and lie nearer to ours, so these figures may overstate our errors up to twofold.", "series": ["The P–Pd system: Hall coefficients", "Crystals in Im-3 with 12 P and 4 X in the primitive cell: Hall coefficients"], "doubts": ["Some of these results are doubtful; see the notes after them."], "with_the_phonons'_scattering": "Its phonons weren't calculated, so its stability is unchecked too.", "Hall_coefficient_at_295_K_for_assumed_scattering_1e-10_m3_C": {"r²SCAN": {"equal_mean_free_paths": 4.31, "equal_relaxation_times": 4.57}, "PBEsol": {"equal_mean_free_paths": 3.83, "equal_relaxation_times": 4.14}, "LAK": {"equal_mean_free_paths": 5.18, "equal_relaxation_times": 5.48}, "HSE06": {"equal_mean_free_paths": 5.13, "equal_relaxation_times": 4.83}, "r²SCAN with spin–orbit coupling": {"equal_mean_free_paths": 4.22, "equal_relaxation_times": 5.17}}, "its_mean_for_equal_paths": {"sign": "All 5 methods with a value have it positive, though they share that assumption.", "range_across_methods_1e-10_m3_C": 1.35, "as_percent_of_their_mean_size": 30.0}, "from_that_mean": {"r²SCAN": {"sign": "as of holes", "Hall_density_1e22_per_cm3": 1.45, "Hall_density_per_atom": 0.248, "Hall_mobility_for_each_nm_of_path_cm2_V_s": 1.76}, "PBEsol": {"sign": "as of holes", "Hall_density_1e22_per_cm3": 1.63, "Hall_density_per_atom": 0.279, "Hall_mobility_for_each_nm_of_path_cm2_V_s": 1.62}, "LAK": {"sign": "as of holes", "Hall_density_1e22_per_cm3": 1.2, "Hall_density_per_atom": 0.206, "Hall_mobility_for_each_nm_of_path_cm2_V_s": 2.0}, "HSE06": {"sign": "as of holes", "Hall_density_1e22_per_cm3": 1.22, "Hall_density_per_atom": 0.208, "Hall_mobility_for_each_nm_of_path_cm2_V_s": 1.99}, "r²SCAN with spin–orbit coupling": {"sign": "as of holes", "Hall_density_1e22_per_cm3": 1.48, "Hall_density_per_atom": 0.253, "Hall_mobility_for_each_nm_of_path_cm2_V_s": 1.67}}, "by_band_in_r²SCAN_for_equal_paths": {"about": "The bands near the Fermi level, upwards in energy, but for those with next to no part. Two that a screw axis sticks together on a face of the zone count as one.", "bands": [{"percent_of_the_conductivity": 1.2, "part_of_the_mean_Hall_coefficient_1e-10_m3_C": 0.934}, {"percent_of_the_conductivity": 59.4, "part_of_the_mean_Hall_coefficient_1e-10_m3_C": 8.64}, {"percent_of_the_conductivity": 39.4, "part_of_the_mean_Hall_coefficient_1e-10_m3_C": -5.24}, {"percent_of_the_conductivity": 0.0, "part_of_the_mean_Hall_coefficient_1e-10_m3_C": -0.018}]}, "magnetoresistance": {"about": "The rise of the resistivity in a field, in % and to no finer than 0.001, for equal paths. It depends only on the field times the path. A mean is over fields and currents along x, y and z. These values have no lab check.", "transverse_mean": {"r²SCAN": {"100 T nm": 3.5, "1000 T nm": 72.0}, "PBEsol": {"100 T nm": 3.8, "1000 T nm": 72.0}, "LAK": {"100 T nm": 3.3, "1000 T nm": 73.0}, "HSE06": {"100 T nm": 3.6, "1000 T nm": 77.0}, "r²SCAN with spin–orbit coupling": {"100 T nm": 3.3, "1000 T nm": 72.0}}, "longitudinal_mean": {"r²SCAN": {"100 T nm": 2.1, "1000 T nm": 32.0}, "PBEsol": {"100 T nm": 2.2, "1000 T nm": 32.0}, "LAK": {"100 T nm": 2.0, "1000 T nm": 32.0}, "HSE06": {"100 T nm": 2.2, "1000 T nm": 33.0}, "r²SCAN with spin–orbit coupling": {"100 T nm": 1.8, "1000 T nm": 30.0}}}, "Fermi_surface": {"r²SCAN": {"rho_lambda_1e-16_ohm_m2": 24.6, "mean_speed_1e5_m_s": 3.14, "ballistic_conductance_1e15_S_m2": {"(001)": 0.305, "(110)": 0.304, "(111)": 0.306}}, "PBEsol": {"rho_lambda_1e-16_ohm_m2": 23.7, "mean_speed_1e5_m_s": 3.07, "ballistic_conductance_1e15_S_m2": {"(001)": 0.315, "(110)": 0.317, "(111)": 0.318}}, "LAK": {"rho_lambda_1e-16_ohm_m2": 25.9, "mean_speed_1e5_m_s": 3.09, "ballistic_conductance_1e15_S_m2": {"(001)": 0.289, "(110)": 0.287, "(111)": 0.291}}, "HSE06": {"rho_lambda_1e-16_ohm_m2": 25.8, "mean_speed_1e5_m_s": 3.52, "ballistic_conductance_1e15_S_m2": {"(001)": 0.291, "(110)": 0.29, "(111)": 0.292}}, "r²SCAN with spin–orbit coupling": {"rho_lambda_1e-16_ohm_m2": 25.2, "mean_speed_1e5_m_s": 3.08, "ballistic_conductance_1e15_S_m2": {"(001)": 0.297, "(110)": 0.297, "(111)": 0.299}}}, "at_0_K": {"Hall_coefficient_1e-10_m3_C": {"r²SCAN": {"equal_mean_free_paths": 3.46, "equal_relaxation_times": 3.69}}, "largest_change_of_a_component_with_finer_meshes_and_sheets_in_r²SCAN": {"equal_mean_free_paths": {"1e-10_m3_C": 0.007, "percent_of_the_largest_component": 0.2}, "equal_relaxation_times": {"1e-10_m3_C": 0.009, "percent_of_the_largest_component": 0.2}}}, "copper_calculated_likewise": {"Hall_coefficient_at_295_K_1e-10_m3_C": {"with_the_phonons'_scattering": {"r²SCAN": -0.399, "PBEsol": -0.389, "RPBE": -0.477}, "equal_mean_free_paths": {"r²SCAN": -0.357, "PBEsol": -0.358, "LAK": -0.35, "HSE06": -0.375}, "equal_relaxation_times": {"r²SCAN": -0.452, "PBEsol": -0.453, "LAK": -0.444, "HSE06": -0.472}}, "transverse_magnetoresistance_at_100_T_nm_percent": {"r²SCAN": 0.027, "PBEsol": 0.027, "LAK": 0.027, "HSE06": 0.028}}, "structure_in_r²SCAN": {"conventional_cell": {"lengths_A": [8.1809, 8.1809, 8.1809], "angles_deg": [90.0, 90.0, 90.0]}, "primitive_vectors_A": [[-4.0905, 4.0905, 4.0905], [4.0905, -4.0905, 4.0905], [4.0905, 4.0905, -4.0905]], "fractional_sites": [["Pd", 0.5, 0.5, 0.5], ["Pd", 0.0, 0.0, 0.5], ["Pd", 0.0, 0.5, 0.0], ["Pd", 0.5, 0.0, 0.0], ["P", 0.4984, 0.3638, 0.1346], ["P", 0.2293, 0.3638, 0.8654], ["P", 0.7707, 0.6362, 0.1346], ["P", 0.5016, 0.6362, 0.8654], ["P", 0.1346, 0.4984, 0.3638], ["P", 0.8654, 0.2293, 0.3638], ["P", 0.1346, 0.7707, 0.6362], ["P", 0.8654, 0.5016, 0.6362], ["P", 0.3638, 0.1346, 0.4984], ["P", 0.3638, 0.8654, 0.2293], ["P", 0.6362, 0.1346, 0.7707], ["P", 0.6362, 0.8654, 0.5016]]}, "notes_on_the_results": {"doubts": ["In HSE06 the program warned of a possible lower state, with a gap or unpaired spins, though true metals can get that warning too. None was searched for."]}, "run_times": ["r²SCAN relaxation of the crystal, with a search for lower electronic states, in our DFT code (16 atoms): 309 s on 32 vCPUs (Intel Xeon).", "r²SCAN Fermi sheets at 295 K, with their orbits in a magnetic field, in our DFT code, in which at least one calculation stopped for want of memory: 86 s on 16 vCPUs (AMD EPYC).", "r²SCAN Fermi sheets at 295 K, with their orbits in a magnetic field, in our DFT code (16 atoms): 78 s on 16 vCPUs (Intel Xeon).", "r²SCAN Fermi sheets at 0 K, with their orbits in a magnetic field, in our DFT code, 2 runs (16 atoms): 41 to 58 s each on 16 vCPUs (AMD EPYC 9755, Intel Xeon).", "PBEsol Fermi sheets at 295 K, with their orbits in a magnetic field, in our DFT code, in which at least one calculation stopped for want of memory: 235 s on 16 vCPUs (AMD EPYC 9755).", "PBEsol Fermi sheets at 295 K, with their orbits in a magnetic field, in our DFT code (16 atoms): 66 s on 16 vCPUs (Intel Xeon).", "LAK Fermi sheets at 295 K, with their orbits in a magnetic field, in our DFT code, in which at least one calculation stopped for want of memory: 204 s on 16 vCPUs (Intel Xeon).", "LAK Fermi sheets at 295 K, with their orbits in a magnetic field, in our DFT code (16 atoms): 31 s on 16 vCPUs (AMD EPYC).", "HSE06 Fermi sheets at 295 K, with their orbits in a magnetic field, in our DFT code, in which at least one calculation stopped for want of memory: 271 s on 16 vCPUs (Intel Xeon).", "HSE06 Fermi sheets at 295 K, with their orbits in a magnetic field, in our DFT code (16 atoms): 42 s on 16 vCPUs (AMD EPYC 9R45).", "r²SCAN with spin–orbit coupling Fermi sheets at 295 K, with their orbits in a magnetic field, in our DFT code, in which at least one calculation stopped for want of memory: 186 s on 16 vCPUs (AMD EPYC).", "r²SCAN with spin–orbit coupling Fermi sheets at 295 K, with their orbits in a magnetic field, in our DFT code (16 atoms): 57 s on 16 vCPUs (AMD EPYC).", "r²SCAN Fermi sheets at 295 K, for the sum over their triangles, in our DFT code (16 atoms): 434 s on 16 vCPUs (Intel Xeon).", "PBEsol Fermi sheets at 295 K, for the sum over their triangles, in our DFT code (16 atoms): 71 s on 16 vCPUs (AMD EPYC).", "LAK Fermi sheets at 295 K, for the sum over their triangles, in our DFT code (16 atoms): 93 s on 16 vCPUs (Intel Xeon).", "HSE06 Fermi sheets at 295 K, for the sum over their triangles, in our DFT code (16 atoms): 145 s on 16 vCPUs (AMD EPYC).", "r²SCAN with spin–orbit coupling Fermi sheets at 295 K, for the sum over their triangles, in our DFT code (16 atoms): 105 s on 16 vCPUs (AMD EPYC)."]}